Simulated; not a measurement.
{"formula": "BaPdTe", "space_group": "I4_1md", "property": "spin–orbit splittings at the band edges", "method": {"name": "r²SCAN with spin–orbit coupling", "program": "dft", "known_error": "In our tests on 11 semiconductors with no atom heavier than tellurium, r²SCAN's split-off energies were typically 5% under the measured ones (in Carrier and Wei, arXiv:cond-mat/0403409), while its gaps are usually too narrow, and its spin splittings have had only one test against measurement (Sakano et al., arXiv:1205.3005)."}, "notes": ["The bands, and so the gap, were made self-consistent with spin–orbit coupling, with no atom moved.", "Coordinates of k are in the reciprocal axes of the conventional cell.", "The remaining notes are on the crystal's structure and ground state.", "Without spin–orbit coupling, a narrow gap in r²SCAN+rVV10 of a compound of Sb, Te, Hg or Tl can be too wide as well as too narrow."], "caution": "Some of these results are doubtful; see the notes after them.", "values": {"r²SCAN_gap_without_the_coupling_eV": 0.61, "r²SCAN_gap_with_the_coupling_eV": 0.61, "valence_top_at": "near k = (0.07, 0.01, 0)", "conduction_bottom_at": "Γ", "valence_spin_splitting_meV": 5, "valence_spin_splitting_coefficient_α_eV_Å": "under 0.05", "conduction_spin_splitting_meV": 0, "conduction_spin_splitting_coefficient_α_eV_Å": 0.19}, "structure": {"cell": {"a": 4.625, "c": 16.292}, "sites": [["Ba", "4a", 0, 0, 0], ["Pd", "4a", 0, 0, 0.4178], ["Te", "4a", 0, 0, 0.584]], "relaxed_in": "r²SCAN+rVV10", "starting_structure": "a calculated one from the Alexandria database"}, "ground_state": {"method": "r²SCAN+rVV10", "program": "dft", "energy_above_hull_meV_per_atom": 60, "magnetic_order": "none"}, "notes_on_the_results": {"notes": ["r²SCAN's gap with the coupling, 0.61 eV, is well under HSE06's with spin–orbit coupling, 1.06, which can make the spin splittings many times too large.", "Without the coupling, neither edge is a threefold level that lies clear of the other bands, so no split-off energy is given.", "Spins at the valence edge: the band's two branches lie 5.0 meV apart. The edge lies 0.096 Å⁻¹ from Γ, where time reversal makes them meet, and 2.5 meV higher than the band there. Near Γ they have no splitting that is linear in k, or one with a coefficient under 0.05 eV Å. The fit gives about 0.006, which is too small to be resolved here.", "Spins at the conduction edge: the band's two branches lie within 1 meV of each other. Near Γ they part by 2αk, with a linear coefficient α of 0.19 eV Å across [0 0 1] and next to nothing along it. The spins circle round the point at right angles to k, in Rashba's pattern. Their component along any one axis makes up at most 50% of their squared length, with each direction of k weighted by its splitting squared. Rashba's pattern makes up 100% of the spins' squared length, with the same weights.", "The remaining notes are on the crystal's structure and ground state.", "Another structure of this formula, one from Alexandria in space group P6_3/mmc, lies 11 meV per atom below the crystal."]}, "run_times": {"this_property": ["r²SCAN single point, 2 runs (6 atoms): 8 s (75 k-points) and 12 s (243 k-points) on 4 vCPUs (AMD EPYC).", "r²SCAN single point with band energies, 2 runs (6 atoms, 147 k-points): 10 s (bands at 9 k-points) and 23 s (bands at 87 k-points) on 4 vCPUs (AMD EPYC).", "r²SCAN+SOC single point with band energies (6 atoms, 100 k-points, with a search for the band edges over many further k-points): 19 s on 16 vCPUs (AMD EPYC).", "Together these used 8.6 vCPU-minutes."]}}